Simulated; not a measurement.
{"formula": "Se", "space_group": "C2/m", "property": "band gap under pressure", "method": {"name": "r²SCAN+rVV10, from cells of slightly less and more volume with the shape and atoms relaxed, at 0 K", "program": "dft", "known_error": "In our tests of r²SCAN on nine mostly stiff crystals without moments, the gap's dE/d ln V was on average 1.0 eV from the measured one and its dE/dP 7 meV per GPa, though a soft crystal's error per GPa can be many times that."}, "notes": ["Its molecules, chains or layers are only weakly bound to one another, so the modulus, and any slope per GPa, is rough."], "caution": "The crystal's structure or ground state is in some doubt; see the notes after the results.", "structure": {"cell": {"a": 8.136, "b": 3.72, "c": 5.059, "beta": 92.78}, "sites": [["Se", "2a", 0, 0, 0], ["Se", "4i", 0.395, 0, 0.3303]], "relaxed_in": "r²SCAN+rVV10", "starting_structure": "a calculated one from the Alexandria database"}, "values": {"gap_slope_with_pressure_meV_per_GPa": null, "gap_slope_with_log_volume_eV": null, "least_direct_gap_slope_with_log_volume_eV": 4.93, "hydrostatic_bulk_modulus_GPa": 16.3}, "measured": ["Measured on Se (phase not stated): bulk modulus 9.1 GPa (298 K, isothermal).", "Measured on Se (P3121): bulk modulus 8.3 GPa (298 K)."], "ground_state": {"method": "r²SCAN+rVV10", "program": "dft", "energy_above_hull_meV_per_atom": 86, "band_gap_eV": 0.54, "magnetic_order": "none"}, "notes_on_the_results": {"notes": ["With 2% less and more volume (steps of 0.02 in ln V), and the shape and atoms relaxed, the pressure changes by +0.35 and −0.30 GPa, which is a bulk modulus of 16.3 GPa. Each 1% of volume changes a by 1.19%, b by 0.04% and c by −0.21%, and the angles too.", "The r²SCAN+rVV10 gap changes by −57 meV when squeezed and by +30 meV when stretched. Those make no single slope, as the bottom of the conduction bands moves to another k-point when stretched. The squeezed side alone gives a dE/d ln V of 2.86 eV and the stretched side 1.52, and neither counts as a result.", "The least direct gap changes by −98 meV when squeezed and by +99 meV when stretched, so its dE/d ln V is 4.93 eV and its dE/dP is −302.7 meV per GPa.", "The remaining notes are on the crystal's structure and ground state.", "Another structure of this formula, a measured one (COD 9008579) in space group P3_221, whose strongest bonds, judged by their lengths, form chains, lies 86 meV per atom below the crystal.", "At its size, the gap in r²SCAN+rVV10 is typically 20 to 40% too narrow, by our tests, and can be under half the real one."]}, "run_times": {"this_property": ["r²SCAN+rVV10 relaxation in a fixed cell, 7 runs (3 atoms, 480 k-points): from 5 s (1 step) to 13 s (4 steps) on 16 vCPUs, summing to 55 s.", "r²SCAN+rVV10 single point with band energies, 3 runs (3 atoms, 288 k-points): from 10 s to 10 s (both of those: bands at 95 k-points) on 4 vCPUs (Intel Xeon), summing to 30 s.", "Together these used 17 vCPU-minutes."]}}